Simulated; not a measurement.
{"formula": "Ag2AuSiTe4", "space_group": "I-42m", "property": "electric field gradients and quadrupole couplings", "method": {"name": "r²SCAN+rVV10", "program": "dft", "known_error": "These runs use's own PAW data, which differ from the ground state's."}, "notes": ["The gradients are for atoms at rest. Vzz is the tensor's principal value of largest size. A coupling is the size of eQVzz/h, for the isotope's tabulated quadrupole moment Q (Stone, IAEA, INDC(NDS)-0833, 2021).", "Spin–orbit coupling is left out, which can move the gradients at and beside Au and Te. In our tests it moved some heavy elements' by next to nothing, and Bi's in Bi₂Se₃ by over half."], "caution": "Some of these results are doubtful; see the notes after them.", "structure": {"cell": {"a": 6.145, "c": 12.541}, "sites": [["Ag", "4d", 0, 0.5, 0.25], ["Au", "2a", 0, 0, 0], ["Si", "2b", 0, 0, 0.5], ["Te", "8i", 0.2375, 0.2375, 0.3821]], "relaxed_in": "r²SCAN+rVV10", "starting_structure": "a calculated one from the Alexandria database"}, "values": {"sites": {"Ag": {"Vzz_1e21_V_per_m2": -2.99, "asymmetry": 0.0}, "Au": {"Vzz_1e21_V_per_m2": 8.05, "asymmetry": 0.0, "Vzz_axis": "along c", "isotope": "197Au", "quadrupole_coupling_size_MHz": 106, "highest_NQR_line_MHz": 53.2}, "Si": {"Vzz_1e21_V_per_m2": -0.04, "asymmetry": 0.0}, "Te": {"Vzz_1e21_V_per_m2": 36.0, "asymmetry": 0.33}}}, "ground_state": {"method": "r²SCAN+rVV10", "program": "dft", "energy_above_hull_meV_per_atom": 61, "magnetic_order": "none"}, "notes_on_the_results": {"notes": ["By Löwdin's projections in the DFT code, Au's d orbitals hold 9.75 electrons, and dxy + dx²−y² − (dxz + dyz)/2 − dz² is −0.01, with z along the axis of Vzz. These counts move charge from anions to cations, so they compare only between sites with like neighbours, and to about 0.03 electron. A positive imbalance makes Vzz more positive, but uneven p orbitals, which aren't counted, often outweigh it.", "The gradient at Au is less sure than the known error says. Those of linear gold(I) were 11 to 38% too small, and those of square-planar gold(III) up to 1.9 mm/s off, most of all where the measured one is near zero.", "At Ag, Si and Te, a coarser mesh of k-points may change the gradient by up to a quarter, or by 0.04 × 10²¹ V/m² where it is small."]}, "run_times": {"this_property": ["r²SCAN+rVV10 single point with electric field gradients (8 atoms, 2,025 k-points): 2.4 min on 4 vCPUs (Intel Xeon).", "r²SCAN+rVV10 single point with electric field gradients on a coarser k-mesh as a check (8 atoms, 864 k-points): 41 s on 4 vCPUs (Intel Xeon).", "r²SCAN+rVV10 single point (8 atoms, 392 k-points): 48 s on 4 vCPUs (AMD EPYC).", "Together these used 16 vCPU-minutes."]}}